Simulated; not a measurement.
{"formula": "MnRh3Pt12", "space_group": "P4/mmm", "property": "magnetocrystalline anisotropy and orbital moments", "method": {"name": "r²SCAN with spin–orbit coupling, in the projected form, by second variation, summed by tetrahedra", "program": "dft", "known_error": "On 20 ferromagnetic metals in our tests, given their measured structures and orders, it had the measured easy direction for 16 and the anisotropy constant within a factor of two for 10, but another order can reverse its sign. r²SCAN has no unique form for spins that can tilt. On 60 random magnets with small cells, in the DFT code but with smearing, older PAW data and coarser k-meshes, the spin–orbit part in its multicollinear form, which we trust less, differed from the projected form's by a median of 21%, and had the other sign for 6. In the projected form, second variation came within 10% of self-consistent runs for 56 of the 58 of those that had both."}, "notes": ["With so heavy an element, second variation can be a third off a self-consistent result.", "The anisotropy is for 0 K, and includes the dipolar energy. We haven't tested the orbital moments against measurements.", "An element's sites are numbered as they come in the structure.", "The remaining notes are on the crystal's structure and ground state.", "The magnetic orders were compared without spin–orbit coupling, which is strong on Rh, and can change which is lowest.", "r²SCAN can give a metal moments that are too large, or that the real one lacks, and can choose the wrong order."], "caution": "Some of these results are doubtful; see the notes after them.", "structure": {"cell": {"a": 3.908, "c": 15.666}, "sites": [["Mn", "1a", 0, 0, 0], ["Rh", "1b", 0, 0, 0.5], ["Rh", "2g", 0, 0, 0.2518], ["Pt", "1c", 0.5, 0.5, 0], ["Pt", "1d", 0.5, 0.5, 0.5], ["Pt", "2h", 0.5, 0.5, 0.2491], ["Pt", "4i", 0, 0.5, 0.1242], ["Pt", "4i", 0, 0.5, 0.3751]], "relaxed_in": "r²SCAN", "starting_structure": "a calculated one from the Alexandria database"}, "values": {"anisotropy_constant_MJ_per_m3": 0.043, "anisotropy_energy_meV_per_magnetic_atom": 0.065, "easy_axis": "c", "direction_is_clear_of_the_k_point_error": false, "spin_magnetisation_T": 0.1, "orbital_moments_μB": {"spins along c": {"Mn": 0.043, "Rh1": -0.04, "Rh2": -0.007, "Pt1": 0.006, "Pt2": 0.007, "Pt3": 0.031, "Pt4": 0.02, "Pt5": 0.026}, "spins along [110]": {"Mn": 0.044, "Rh1": -0.003, "Rh2": 0.03, "Pt1": 0.001, "Pt2": 0.037, "Pt3": 0.025, "Pt4": 0.022, "Pt5": 0.025}}}, "ground_state": {"method": "r²SCAN", "program": "dft", "energy_above_hull_meV_per_atom": 15, "magnetic_order": "ferrimagnetic"}, "notes_on_the_results": {"notes": ["Spin–orbit coupling is added to the collinear state by second variation. In r²SCAN the spin moments within atomic spheres are Mn 4.11, Rh1 0.31, Rh2 −0.80, Pt1 0.13, Pt2 −0.16, Pt3 −0.10, Pt5 −0.15 μB. The magnetic atoms are taken to be those of Mn.", "The easy axis comes out as c. Spins at right angles to it, along [110], cost 0.06 meV per magnetic atom more, so K = 0.043 MJ/m³, to within about 0.280 from the k-points and how they are summed. K is too near its error, so which direction is easier isn't settled.", "In meV per magnetic atom, the energy along [110] less that along c is made of −0.65 from spin–orbit coupling in second variation with smearing, +0.84 from removing the smearing and −0.12 from the dipolar fields between the atoms (without a sample's shape). Half the change in each element's spin–orbit energy is Mn −0.06, Rh −0.10, Pt +0.11. That splits what two elements cause together equally between them, and would add up to the first part if second order were exact. Here the shares add up to −0.05, which is far from it, so they are at best a rough guide to which element causes the anisotropy.", "Orbital moments are means over a site's atoms, projected on orthogonalised (Löwdin) atomic orbitals, in second variation, and positive where parallel to the atom's spin.", "The anisotropy field 2|K|/M would be 1.10 T and the hardness 2.36, but no field, magnetic hardness or energy product is given as a value, since K's sign isn't settled.", "The dipolar part is summed over the spin density of the run without spin–orbit coupling. It leaves out each atom's field on itself, taking an atom to be all the points that lie nearest to it.", "In its projected form, r²SCAN sees the spin density only along the direction that is being tested, so a tilt of the spins away from that direction has no exchange field.", "The moments in this calculation differ from the ground state's by up to 0.21 μB, so it may be in another electronic state, with another anisotropy.", "By the DFT code's own check, second variation's spin–orbit part may be off even in sign, through terms of higher order in the coupling or too coarse a k-mesh.", "The finest k-mesh has 5,400 points. The directions' energies are summed on it by tetrahedra, which have no smearing but converge more slowly with the k-mesh. The density, the spin and orbital moments and the elements' shares have a Gaussian smearing of 0.1 eV. The PAW data and the cutoff, of 627 eV, are the defaults of the DFT code."]}, "run_times": {"this_property": ["r²SCAN single point (16 atoms, 200 k-points, spin-polarised): 45 s on 8 vCPUs (Intel Xeon).", "NumPy and SciPy, dipolar sum over the spin density: 8 s on 8 vCPUs (Intel Xeon).", "r²SCAN single point with force-theorem magnetic anisotropy, continued from the converged state, 2 runs (16 atoms, 200 k-points, spin-polarised): 5.6 min (1,600-point k-mesh for the non-self-consistent bands) and 12 min (5,400-point k-mesh for the non-self-consistent bands) on 8 vCPUs (Intel Xeon).", "Together these used 2.4 vCPU-hours."]}}